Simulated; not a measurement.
{"formula": "Tl3Mn2PdCl9", "space_group": "P-3m1", "property": "electric field gradients and quadrupole couplings", "method": {"name": "r²SCAN+U+rVV10 (U = 1.7 eV on Mn)", "program": "dft", "known_error": "In our tests on 74 crystals, none a known magnet or with a U, 83 quadrupole couplings lay typically 10% from the measured ones, but small ones can be far off, and in four salts with nearly degenerate d orbitals Fe's Mössbauer splittings were mostly 1.6 to 3 times too large."}, "notes": ["The gradients are for atoms at rest. Vzz is the tensor's principal value of largest size. A coupling is the size of eQVzz/h, for the isotope's tabulated quadrupole moment Q (Stone, IAEA, INDC(NDS)-0833, 2021). A site's number counts its element's sites in the structure's order.", "Spin–orbit coupling is left out, which can move the gradients at and beside Tl. In our tests it moved some heavy elements' by next to nothing, and Bi's in Bi₂Se₃ by over half.", "We haven't compared a gradient at Tl1 and Tl2 with measurement, so the known error doesn't cover it.", "The gradients are those of the magnetic state, whose order, uneven filling of the orbitals or slight distortion can give a site a gradient or an asymmetry that the structure's symmetry forbids. Where it makes a site's atoms differ, the largest is given. An NQR line leaves out the hyperfine field of that order, which would split it.", "The remaining notes are on the crystal's structure and ground state.", "r²SCAN+U+rVV10 can choose the wrong magnetic order, or give one to a crystal that really has none."], "caution": "The crystal's structure or ground state is in some doubt; see the notes after the results.", "values": {"sites": {"Tl1": {"Vzz_1e21_V_per_m2": -0.22, "asymmetry": 0.0}, "Tl2": {"Vzz_1e21_V_per_m2": 0.038, "asymmetry": 0.0}, "Mn": {"Vzz_1e21_V_per_m2": 0.009, "asymmetry": 0.0, "isotope": "55Mn", "quadrupole_coupling_size_MHz": 0.073, "highest_NQR_line_MHz": 0.022}, "Pd": {"Vzz_1e21_V_per_m2": null}, "Cl1": {"Vzz_1e21_V_per_m2": 9.4, "asymmetry": 0.04, "Vzz_axis": "towards a neighbouring Mn", "isotope": "35Cl", "quadrupole_coupling_size_MHz": 18.6, "highest_NQR_line_MHz": 9.29}, "Cl2": {"Vzz_1e21_V_per_m2": 13.8, "asymmetry": 0.01, "Vzz_axis": "along its bonds to Mn and Pd", "isotope": "35Cl", "quadrupole_coupling_size_MHz": 27.2, "highest_NQR_line_MHz": 13.6}}}, "structure": {"cell": {"a": 7.022, "c": 8.599}, "sites": [["Tl", "1a", 0, 0, 0], ["Tl", "2d", "1/3", "2/3", 0.3392], ["Mn", "2d", "1/3", "2/3", 0.8327], ["Pd", "1b", 0, 0, 0.5], ["Cl", "3e", 0.5, 0, 0], ["Cl", "6i", 0.1675, 0.8325, 0.6677]], "relaxed_in": "r²SCAN+U+rVV10 (U = 1.7 eV on Mn)", "starting_structure": "a calculated one from the Alexandria database"}, "ground_state": {"method": "r²SCAN+U+rVV10", "program": "dft", "energy_above_hull_meV_per_atom": 27, "magnetic_order": "antiferromagnetic"}, "notes_on_the_results": {"notes": ["In 10²¹ V/m², Vzz comes out as +0.07 (asymmetry 0.00) at Pd. That isn't given as a value, since it's what is left of large parts that cancel, on which our codes have disagreed.", "By Löwdin's projections, Cl1's p orbital along the axis of Vzz holds 1.80 electrons, and the two across it 1.89 each on average; Cl2's p orbital along the axis of Vzz holds 1.72 electrons, and the two across it 1.90 each on average. These counts move charge from anions to cations, so they compare only between sites with like neighbours, and to about 0.03 electron. In our tests an imbalance of under 0.2 electron followed the gradient poorly.", "The remaining notes are on the crystal's structure and ground state.", "The crystal has moments on Pd, which has no U, and in our tests on such compounds the gap in r²SCAN+U+rVV10 was typically a third of HSE06's."]}, "run_times": {"this_property": ["r²SCAN+U+rVV10 single point with electric field gradients (30 atoms, 72 k-points, spin-polarised): 57 s on 16 vCPUs (Intel Xeon).", "r²SCAN+U+rVV10 single point (30 atoms, 72 k-points, spin-polarised): 66 s on 16 vCPUs (Intel Xeon).", "Together these used 33 vCPU-minutes."]}}